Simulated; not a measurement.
{"formula": "GeSe", "space_group": "Cmcm", "property": "spin–orbit splittings at the band edges", "method": {"name": "r²SCAN with spin–orbit coupling", "program": "dft", "known_error": "In our tests on 11 semiconductors with no atom heavier than tellurium, r²SCAN's split-off energies were typically 5% under the measured ones (in Carrier and Wei, arXiv:cond-mat/0403409), while its gaps are usually too narrow, and its spin splittings have had only one test against measurement (Sakano et al., arXiv:1205.3005)."}, "notes": ["The bands, and so the gap, were made self-consistent with spin–orbit coupling, with no atom moved.", "The crystal has an inversion, which with time reversal keeps every level twofold, so no band's spins are split.", "Coordinates of k are in the reciprocal axes of the conventional cell."], "caution": "The crystal's structure or ground state is in some doubt; see the notes after the results.", "structure": {"cell": {"a": 4.004, "b": 11.3, "c": 4.017}, "sites": [["Ge", "4c", 0, 0.1398, 0.25], ["Se", "4c", 0, 0.3602, 0.25]], "relaxed_in": "r²SCAN+rVV10", "starting_structure": "a calculated one from the Open Quantum Materials Database"}, "values": {"r²SCAN_gap_without_the_coupling_eV": 0.53, "r²SCAN_gap_with_the_coupling_eV": 0.52, "valence_top_at": "near k = (0.39, 0, 0)", "conduction_bottom_at": "near k = (0.16, 1, 0)", "valence_spin_splitting_meV": 0, "valence_spin_splitting_coefficient_α_eV_Å": 0, "conduction_spin_splitting_meV": 0, "conduction_spin_splitting_coefficient_α_eV_Å": 0}, "measured": ["Measured on GeSe (orthorhombic, Pnma): band gap 1.16 eV.", "Measured on GeSe (orthorhombic): band gap 1.2 eV (approximate value).", "Measured on GeSe (orthorhombic, Pnma): band gap 1.1 eV (indirect)."], "ground_state": {"method": "r²SCAN+rVV10", "program": "dft", "energy_above_hull_meV_per_atom": 79, "magnetic_order": "none"}, "notes_on_the_results": {"notes": ["Without the coupling, neither edge is a threefold level that lies clear of the other bands, so no split-off energy is given.", "The remaining notes are on the crystal's structure and ground state.", "The crystal lies 79 meV per atom above another structure of this formula, one from Alexandria in space group R-3m.", "Another structure of this formula, a measured one (COD 1528768) in space group Pnma, lies 50 meV per atom below the crystal.", "At its size, the gap in r²SCAN+rVV10 is typically 20 to 40% too narrow, by our tests, and can be under half the real one."]}, "run_times": {"this_property": ["r²SCAN single point, 2 runs (4 atoms): 3 s (120 k-points) and 5 s (400 k-points) on 4 vCPUs (AMD EPYC).", "r²SCAN single point with band energies, 5 runs (4 atoms, 240 k-points): from 5 s (bands at 40 k-points) to 13 s (bands at 238 k-points) on 4 vCPUs (AMD EPYC), summing to 37 s.", "r²SCAN+SOC single point with band energies (4 atoms, 200 k-points, with a search for the band edges): 53 s on 16 vCPUs (AMD EPYC).", "Together these used 17 vCPU-minutes."]}}